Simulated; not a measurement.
{"formula": "BiScO3", "space_group": "P2_1/c", "property": "elastic stiffness", "method": {"name": "r²SCAN, from the stresses under strains of about 1% with the atoms relaxed, at 0 K", "program": "dft", "known_error": "In our tests of r²SCAN on semiconductors and insulators without moments, the bulk modulus was typically 6% from the measured one (167 crystals), and the shear modulus 4%, mostly too high (57)."}, "notes": ["The constants are the independent ones, in Voigt's notation, with x along a and y in the plane of a and b.", "The first three moduli are a polycrystal's, as Hill's means of Reuss's and Voigt's bounds, and they give the sound speeds and the Debye temperature. The hydrostatic bulk modulus is a single crystal's, in the limit of zero pressure. The minimum conductivity is Cahill's estimate of what vibrations alone would carry in the same solid fully disordered, at high temperature, and isn't the crystal's.", "An elastically stable crystal can still have unstable vibrations.", "The values leave out spin–orbit coupling.", "The remaining notes are on the crystal's structure and ground state.", "With spin–orbit coupling a gap in r²SCAN is usually too narrow, so it needn't be nearer the real one than the gap without."], "structure": {"cell": {"a": 6.638, "b": 5.567, "c": 7.676, "beta": 99.14}, "sites": [["Bi", "4e", 0.1436, 0.2184, 0.142], ["Sc", "4e", 0.4257, 0.7434, 0.0707], ["O", "4e", 0.1297, 0.6558, 0.5783], ["O", "4e", 0.2898, 0.0796, 0.4495], ["O", "4e", 0.4953, 0.5939, 0.3317]], "relaxed_in": "r²SCAN", "starting_structure": "a calculated one from the Alexandria database"}, "values": {"bulk_modulus_GPa": 82.3, "shear_modulus_GPa": 47.9, "young_modulus_GPa": 120, "poisson_ratio": 0.26, "elastically_stable": true, "elastic_constants_GPa": {"C11": 104, "C12": 48.3, "C13": 66.0, "C22": 160, "C23": 49.3, "C33": 168, "C44": 44.9, "C55": 58.3, "C66": 60.7, "C15": 14.7, "C25": -8.1, "C35": 1.9, "C46": -9.3}, "density_g_per_cm3": 7.16, "hydrostatic_bulk_modulus_GPa": 80.1, "bulk_modulus_bounds_GPa": [80.1, 84.4], "shear_modulus_bounds_GPa": [45.1, 50.7], "universal_anisotropy_index": 0.67, "bulk_over_shear_modulus": 1.72, "young_moduli_along_x_y_z_GPa": [68.3, 132, 123], "linear_compressibilities_along_x_y_z_per_TPa": [6.7, 3.44, 2.33], "longitudinal_sound_speed_km_per_s": 4.52, "transverse_sound_speed_km_per_s": 2.59, "mean_sound_speed_km_per_s": 2.87, "debye_temperature_K": 355, "minimum_lattice_thermal_conductivity_W_per_m_K": 0.93}, "ground_state": {"method": "r²SCAN", "program": "dft", "energy_above_hull_meV_per_atom": 57, "magnetic_order": "none"}, "notes_on_the_results": {"notes": ["The remaining notes are on the crystal's structure and ground state.", "Another structure of this formula, one from the Materials Project in space group C2/c, lies 31 meV per atom below the crystal.", "Without spin–orbit coupling, a wide gap in r²SCAN of an oxide of Bi is typically within about 10% of the measured edge of absorption."]}, "run_times": {"this_property": ["r²SCAN relaxation in a fixed cell for the elastic constants, 9 runs (20 atoms, 72 k-points): from 10 s (5 steps) to 36 s (6 steps) on 16 vCPUs, summing to 2.8 min."]}}